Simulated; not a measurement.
{"formula": "Pd12Au3Sn", "space_group": "P4/mmm", "property": "optical response and colour of a metal", "method": {"name": "r²SCAN", "program": "dft", "known_error": "In our tests on 21 metals, its reflectance near 633 nm missed the measured one by 4 percentage points in the median, but by 19 to 28 in copper, TiN and AuAl₂, and in an earlier test by 38 in VN."}, "notes": ["The spectrum is that of independent particles, without local fields or spin–orbit coupling. The free electrons' damping isn't calculated, but taken as 0.1 eV. The transitions between bands are smeared by 0.1 eV, and their lifetimes, which would smooth peaks and dips, are left out.", "A reflectance is a flat surface's at normal incidence, and the colour is that of its mirror reflection in daylight. They and ε are means over polarisations. The film is free-standing and has that mean ε, and the sunlight is AM1.5G. The sphere is far smaller than the wavelength, and a value for a range is a mean over photon energy.", "The lowest plasmon is taken as the first energy at which ε₁ rises through zero with an ε₂ under 2, or under 5 if that zero is sharp."], "structure": {"cell": {"a": 3.999, "c": 15.654}, "sites": [["Pd", "1a", 0, 0, 0], ["Pd", "1b", 0, 0, 0.5], ["Pd", "2g", 0, 0, 0.2493], ["Pd", "4i", 0, 0.5, 0.1247], ["Pd", "4i", 0, 0.5, 0.376], ["Au", "1c", 0.5, 0.5, 0], ["Au", "2h", 0.5, 0.5, 0.2498], ["Sn", "1d", 0.5, 0.5, 0.5]], "relaxed_in": "r²SCAN", "starting_structure": "a calculated one from the Alexandria database"}, "values": {"unscreened_plasma_energy_of_free_electrons_eV": 4.76, "least_unscreened_plasma_energy_over_polarisations_eV": 4.46, "polarisation_of_plasmon_and_onset": "none, as they are those of the mean ε", "lowest_plasmon_eV": null, "interband_onset_eV": null, "reflectance_percent": {"450 nm": 57, "550 nm": 62, "633 nm": 65, "650 nm": 66}, "permittivity_at_633_nm": {"ε1": -10, "ε2": 17}, "interband_ε2": {"0.5 eV": 87, "0.75 eV": 55, "1 eV": 40, "1.25 eV": 30, "1.5 eV": 25, "2 eV": 17, "3 eV": 10, "5 eV": 5.1}, "plasmonic_quality_−ε1/ε2_at_633_nm": 0.59, "colour_CIELAB": {"L*": 83, "a*": 0, "b*": 5, "C*": 5}, "sunlight_absorbed_by_an_opaque_piece_percent": 31, "daylight_through_a_10_nm_film_percent": 26, "width_of_hyperbolic_range_eV": 0.0, "absorption_of_a_small_sphere_in_water_um2_per_um3": {"400 to 700 nm": 19, "700 to 1350 nm": 4.0}, "mean_interband_ε2_from_800_to_2500_nm": 43}, "ground_state": {"method": "r²SCAN", "program": "dft", "energy_above_hull_meV_per_atom": 12, "magnetic_order": "none"}, "notes_on_the_results": {"notes": ["The free electrons' plasma energy is 4.76 eV (4.9 across c and 4.5 along c). The mean ε₁ first rises through zero at 7.22 eV, but with an ε₂ of 3.0 that is too damped to count as a plasmon. With such a loss a zero counts only if its width is under a fifth of its energy, and this one's width is more than that energy. The mean ε has no plasmon up to 24 eV.", "The mean ε₂ of the transitions between bands is already over 1 at 0.3 eV, the lowest energy that is looked at, so no onset is given.", "The absorption of a small sphere of it in water has no strong, clear peak between 0.5 and 5 eV, but rises to 90 μm² per μm³ by 5 eV. The sphere's plasmon needs ε₁ near −3.5 and a small ε₂.", "From 7.18 eV to 7.28 eV, ε₁ is negative for one polarisation and positive for another. But to count as hyperbolic it has to be larger in size than ε₂ in both, and no such range is 0.05 eV wide. Within that stretch it comes nearest at 7.24 eV, where ε is 0.04 + 3.0i across c and −0.04 + 2.9i along c."]}, "run_times": {"this_property": ["r²SCAN single point with independent-particle optics (16 atoms, 256 k-points, 128-point k-mesh for the optics, 281 bands, k·p interpolation between the k-points): 5.8 min on 4 vCPUs (Intel Xeon)."]}}